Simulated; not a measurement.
{"material": "amorphous Ni₅₀Pd₅₀", "nominal_atomic_percent": {"Ni": 50.0, "Pd": 50.0}, "how_its_cells_were_made": "The learned potential PET-MAD-S 1.6 cooled 6 melts of about 100 atoms (starting temperature 1500 to 1700 K) at 11 to 39 K/ps, with its pressure corrected to DFT's, to 45% of their starting temperature, and then to 300 K in a few ps. VASP, in r²SCAN at one k-point, without spin, then relaxed each glass's atoms and volume at 0 K. So fast a quench leaves more disorder than a real glass has, and the composition may really crystallise or unmix.", "cell": "Number 5 of 6. One cell's values scatter about the glass's.", "atoms_in_the_cell": {"Ni": 50, "Pd": 50}, "structure": {"method": "A learned potential's quench, relaxed in r²SCAN by VASP.", "cubic_cell_side_angstrom": 10.925, "positions_angstrom": {"Ni": [[4.58, 1.56, 8.98], [10.08, 10.84, 1.98], [2.84, 3.52, 4.28], [7.53, 9.0, 2.6], [0.45, 10.24, 10.35], [4.53, 3.78, 7.99], [1.79, 4.61, 2.36], [3.55, 2.75, 2.05], [3.22, 5.25, 0.62], [8.33, 8.2, 9.82], [7.8, 10.55, 6.58], [10.41, 5.22, 9.48], [3.15, 10.86, 8.2], [2.91, 8.16, 6.29], [6.2, 2.68, 1.48], [9.49, 6.32, 0.62], [5.21, 7.64, 6.58], [8.84, 8.59, 5.63], [5.66, 5.07, 0.91], [8.7, 2.56, 10.35], [4.46, 0.75, 0.72], [6.19, 0.9, 5.31], [4.69, 5.55, 9.69], [6.62, 1.14, 10.53], [9.21, 8.68, 1.03], [0.62, 0.12, 3.86], [7.68, 0.33, 1.67], [7.92, 4.49, 0.94], [7.21, 10.2, 8.9], [7.98, 5.75, 9.78], [1.12, 2.35, 2.57], [4.31, 10.1, 4.82], [3.63, 6.23, 7.7], [7.42, 2.34, 3.7], [8.78, 2.27, 1.7], [1.76, 3.32, 0.39], [4.99, 10.33, 9.63], [7.32, 8.3, 7.38], [3.92, 8.53, 8.41], [5.05, 2.85, 3.94], [0.96, 5.87, 0.38], [8.42, 1.91, 5.93], [2.56, 6.99, 2.17], [2.47, 2.43, 8.16], [8.75, 4.18, 5.35], [7.18, 7.02, 0.71], [2.24, 4.58, 9.24], [10.84, 1.52, 0.49], [9.19, 4.33, 3.08], [6.03, 7.12, 2.75]], "Pd": [[1.49, 9.0, 8.29], [1.78, 0.1, 1.66], [9.94, 2.01, 3.91], [10.02, 6.34, 5.21], [10.4, 3.98, 0.95], [6.52, 3.64, 9.79], [0.12, 6.4, 2.71], [6.64, 1.62, 7.84], [0.17, 2.88, 9.32], [4.18, 5.22, 2.95], [4.65, 5.31, 5.54], [2.17, 10.55, 5.98], [2.96, 9.5, 10.67], [9.17, 1.23, 8.24], [10.74, 7.68, 9.86], [4.1, 9.51, 2.24], [6.44, 3.5, 5.95], [9.64, 9.41, 8.08], [10.76, 4.08, 6.98], [10.23, 0.03, 5.93], [5.31, 10.18, 7.1], [4.58, 7.39, 0.71], [6.41, 9.5, 0.49], [10.1, 8.84, 3.49], [6.35, 5.6, 7.75], [4.07, 1.81, 6.28], [6.5, 9.01, 4.82], [2.31, 1.18, 10.27], [8.46, 6.73, 2.94], [4.22, 7.64, 4.21], [1.94, 8.95, 3.74], [0.85, 8.53, 1.24], [6.72, 4.66, 3.29], [9.13, 6.6, 7.69], [3.07, 1.02, 3.79], [7.25, 6.41, 5.37], [8.99, 10.81, 10.55], [0.73, 0.59, 8.13], [8.29, 10.87, 4.07], [1.18, 2.03, 5.72], [0.41, 8.48, 5.91], [2.44, 4.28, 6.59], [5.96, 7.71, 9.37], [0.39, 4.17, 4.36], [1.01, 6.41, 7.59], [1.97, 6.28, 4.78], [8.44, 3.85, 7.99], [4.15, 3.19, 10.65], [5.64, 0.56, 2.93], [2.51, 7.03, 9.85]]}}, "density": {"method": "The volume that VASP's r²SCAN gave after the learned potential's quench.", "known_error": "Against 31 measured amorphous metals it was 3% high on average, and its root-mean-square error in a change was 9%.", "g_per_cm3": 10.5}, "resistivity": {"method": "Calculated by the Kubo–Greenwood formula, in r²SCAN without spin, by our plane-wave PAW DFT code, at 500 eV on a shifted 3×3×3 mesh. The formula's delta function is broadened to a half-width of 0.1 eV at 1/e of its height. The conductivity is averaged over the axes. The structure is VASP's relaxed one, with no thermal motion, so the temperature enters only by the Fermi function. Spin–orbit coupling, localisation beyond the cell, and a real sample's impurities, voids and surfaces are left out.", "known_error": "It narrowly missed our bar on 93 measured amorphous metals with under 40% of Mn, Fe and Co. It was about 10% low on average, and the root-mean-square error of the logarithm was 26% (32% among films), against 53% for one constant. By a split made afterwards, the 71 that are based on transition metals give 21% against 28%, with 83% of clearly different pairs in the right order, where our bar is 85%. All ten that measure over 300 µΩ cm came out at 0.4 to 0.7 of that. Only one of the 93 held nitrogen, and none was a boride or phosphide of an early transition metal.", "cautions": ["Some of these results are doubtful; see the notes after them."], "at_300_k_microohm_cm": 60.8, "at_other_broadenings_microohm_cm": {"0.05 eV": 60.2, "0.2 eV": 67.8, "0.4 eV": 89.6}, "notes_on_the_results": {"cautions": ["Among the 16 checked alloys that were calculated at under 100 µΩ cm, one constant did nearly as well as this method (27% against 24%), and so good a conductor can need a larger cell."]}}, "density_of_states": {"method": "Our sums over the same levels, in r²SCAN without spin, by our plane-wave PAW DFT code, each broadened by exp(−x²/s²) with s = 0.15 eV, and counting both spins.", "known_error": "It wasn't checked against measurements. A measured Sommerfeld coefficient is larger than the bare one, by the electrons' coupling to vibrations and spins.", "at_the_fermi_level_per_ev_and_atom": 2.4}, "run_times": ["r²SCAN ground state and Kubo–Greenwood sums in our DFT code (100 atoms): 295 s on 16 vCPUs (AMD EPYC)."]}